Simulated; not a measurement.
{"formula": "GeB3", "space_group": "Imma", "property": "band gap under pressure", "method": {"name": "r²SCAN, from cells of slightly less and more volume with the shape and atoms relaxed, at 0 K", "program": "dft", "known_error": "In our tests of r²SCAN on nine mostly stiff crystals without moments, the gap's dE/d ln V was on average 1.0 eV from the measured one and its dE/dP 7 meV per GPa, though a soft crystal's error per GPa can be many times that."}, "notes": ["The remaining notes are on the crystal's structure and ground state.", "The gap in r²SCAN is typically 20 to 30% too narrow, by our tests."], "caution": "Some of these results are doubtful; see the notes after them.", "values": {"gap_slope_with_pressure_meV_per_GPa": -0.1, "gap_slope_with_log_volume_eV": 0.02, "least_direct_gap_slope_with_log_volume_eV": -0.02, "hydrostatic_bulk_modulus_GPa": 152}, "structure": {"cell": {"a": 8.471, "b": 12.801, "c": 6.273}, "sites": [["Ge", "8h", 0, 0.1521, 0.0037], ["Ge", "8i", 0.2262, 0.25, 0.5595], ["B", "8h", 0, 0.0673, 0.7254], ["B", "8h", 0, 0.072, 0.2803], ["B", "16j", 0.1086, 0.1099, 0.5031], ["B", "16j", 0.1749, 0.0015, 0.3449]], "relaxed_in": "r²SCAN", "starting_structure": "a guess, made by putting other elements into another crystal's structure, and relaxing or resizing it with learned potentials"}, "ground_state": {"method": "r²SCAN", "program": "dft", "energy_above_hull_meV_per_atom": 0, "band_gap_eV": 1.87, "magnetic_order": "none"}, "notes_on_the_results": {"notes": ["With 2% less and more volume (steps of 0.02 in ln V), and the shape and atoms relaxed, the pressure changes by +3.16 and −2.91 GPa, which is a bulk modulus of 152 GPa. Each 1% of volume changes a by 0.39%, b by 0.31% and c by 0.30%.", "The r²SCAN gap changes by 0 meV when squeezed and by 0 meV when stretched, so dE/d ln V is 0.02 eV and dE/dP is −0.1 meV per GPa.", "The least direct gap changes by 0 meV when squeezed and by 0 meV when stretched, so its dE/d ln V is −0.02 eV and its dE/dP is 0.2 meV per GPa.", "A slope of under 1 eV in the volume is within the method's error, so even its sign is unsure."]}, "run_times": {"this_property": ["r²SCAN relaxation in a fixed cell, 6 runs (32 atoms, 135 k-points): from 12 s (3 steps) to 26 s (5 steps) on 16 vCPUs (AMD EPYC), summing to 1.8 min.", "r²SCAN single point with band energies, 3 runs (32 atoms, 32 k-points, bands at 42 k-points): 9 to 12 s each on 16 vCPUs (AMD EPYC), summing to 31 s.", "Together these used 37 vCPU-minutes."]}}